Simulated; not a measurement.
{"material": "amorphous SiO₂/largely crystalline HfO₂ with an oxide layer of 75% Zr and 25% Pb", "family": "dipole layers between amorphous silica and largely crystalline hafnia", "design": {"dopant": "Zr", "codopant": "Pb", "share": 25}, "added_cations_1e14_per_cm2": {"Pb": 1.81, "Zr": 5.44}, "method": "Learned potentials made this structure. NEP89 quenched the two films, and PET-MAD relaxed them, and then, with every mass set to 25 u, melted the middle of the stack at 5000 K, held it at 3200 K for 4.5 ps, cooled it to 1400 K in 9 ps and then to 100 K, and relaxed it. r²SCAN at 500 eV (PAW, Γ point, dipole correction) then relaxed it for up to 12 steps, towards 0.12 eV/Å. Atoms tagged 0 stayed where the potentials put them, and those tagged 2 moved as one body. The undoped stacks' and crystalline oxides' values were calculated beforehand in the DFT code, with the same PAW files. A threshold shift is the vacuum step of a blank, which is the same stack with a layer of HfO₂, less this stack's.", "check_against_measurements": "This method missed its check: for six elements, differences between mean shifts were 0.32 V off, where 0.25 was allowed and predicting no change gives 0.44. That supports a large change's direction, and not its size. The other quantities are unchecked. No measured shift was compared for Pb. No measured shift was compared for Zr.", "limits": "There is no silicon channel, gate metal or fixed charge, and the layer was put at the interface by hand. The potentials have no explicit long-range electrostatics. PET-MAD's energies favour large dipoles more than r²SCAN's do, so it probably exaggerates differences between layers. The slab's free faces can set its gap. The melt's height is fixed by an assumed volume for each oxide, which the added thickness mostly repeats.", "note": "This is one small glass. Its step scatters from glass to glass by 0.6 to 1.2 V, depending on the layer, so only the mean of many is a prediction. A state's shares are as the DFT code divides it among the atoms, and another division would give other shares.", "zero_of_the_shifts": "The blank only adds HfO₂ to HfO₂, which should shift nothing, yet its vacuum step lies 0.26 ± 0.05 V from that of the stack with no layer, for an unknown cause. So the zero of these shifts is unsure by about that much, and those from the blank were mostly more negative than the measured ones. This layer's mean shift is negative from the blank and positive from the stack with no layer, so the calculation doesn't show which way it moves a threshold.", "threshold_shift_of_all_cells_V": {"mean": -0.246, "standard_error": 0.059, "cells": 128, "mean_from_the_stack_with_no_layer": 0.019}, "r2SCAN": {"vacuum_step_hafnia_less_silica_eV": -1.641, "slab_gap_eV": 4.047, "highest_filled_state_shares": {"Si": 0.03, "O": 0.74, "Hf": 0.0, "Zr": 0.01, "Pb": 0.21}, "lowest_empty_state_shares": {"Si": 0.0, "O": 0.39, "Hf": 0.59, "Zr": 0.01, "Pb": 0.0}, "threshold_shift_V": -0.191, "largest_force_left_eV_per_angstrom": 0.052, "dopants": {"Pb": {"effective_coordination_number": 2.58, "oxygen_bond_angstrom": 2.3, "share_of_its_oxygens_on_Si": 0.67, "share_of_its_oxygens_on_Hf": 0.0}, "Zr": {"effective_coordination_number": 5.46, "oxygen_bond_angstrom": 2.102, "share_of_its_oxygens_on_Si": 0.28, "share_of_its_oxygens_on_Hf": 0.72}}, "Si_O_Si_bridges": 42, "oxygens_on_one_Si": 12, "O_O_bonds": 0}, "structure_from_the_learned_potentials": {"cell_angstrom": [10.5, 10.5, 29.0], "elements": "Si O O O O Si O Si O O O O O O O O Si O O O O Si Si O Si Si Si Si O O O O O O O O O Si O O O Si Si O O O Si O Si Si Si Si O O Si O O O O O O O Si Si O O Si Si O Si O O Hf O O O Hf O O Hf O Hf Hf Hf O O O Hf Hf Hf O O O O O O O O O O O Hf O Hf Hf O O O Hf Hf O Hf O Hf O O O O O Hf Hf O O O O O Hf O O O O Hf Hf O Hf O O O O O O O Hf Hf O Zr Zr O O O O O O O Zr Pb O O Pb Zr O Zr O O O Zr", "tags": "1111100110011010000000000111011101111111110010011001101101101011000000012121111111212112121212121221222211211111112122222122211122122111222212221111111111111111111111", "positions_angstrom": [[1.541, 0.097, 15.707], [3.916, 5.63, 10.771], [9.0, 1.165, 11.182], [2.773, 0.559, 14.84], [3.948, 10.288, 10.274], [8.188, 0.898, 6.668], [1.486, 5.811, 5.019], [2.568, 9.473, 10.623], [0.801, 8.008, 13.998], [5.612, 6.841, 7.016], [10.018, 4.666, 8.278], [8.28, 3.307, 9.925], [8.766, 8.299, 14.599], [2.063, 1.444, 7.639], [8.738, 9.198, 10.24], [3.98, 1.221, 5.69], [5.26, 0.381, 6.261], [0.76, 6.857, 7.334], [5.217, 0.581, 7.862], [10.128, 4.132, 5.772], [8.543, 2.496, 6.995], [6.962, 6.324, 7.814], [1.515, 7.2, 5.928], [6.756, 0.891, 5.856], [4.861, 9.972, 8.97], [2.536, 6.456, 10.633], [9.598, 2.404, 10.347], [5.679, 5.499, 14.674], [9.312, 0.175, 5.694], [1.972, 6.67, 12.16], [8.786, 5.317, 11.505], [2.569, 7.963, 10.049], [3.102, 7.544, 6.142], [9.888, 9.602, 12.528], [0.209, 6.606, 19.245], [2.454, 9.268, 12.24], [6.261, 9.459, 9.578], [2.196, 7.937, 13.19], [1.443, 10.38, 9.908], [10.391, 1.763, 9.061], [6.93, 5.553, 9.254], [8.202, 6.837, 14.969], [1.259, 4.335, 5.732], [4.125, 8.691, 8.277], [1.53, 5.652, 9.652], [7.865, 5.227, 6.949], [2.407, 1.551, 6.009], [7.324, 10.165, 12.402], [10.064, 9.02, 13.995], [0.943, 5.465, 8.155], [9.067, 4.085, 7.027], [7.736, 9.158, 8.977], [4.472, 5.829, 15.739], [0.387, 9.993, 7.558], [8.675, 10.14, 11.573], [6.739, 4.326, 14.982], [1.448, 0.438, 5.313], [5.59, 1.602, 14.662], [6.295, 4.486, 11.388], [7.754, 7.709, 8.247], [0.058, 3.226, 11.352], [8.077, 10.421, 8.013], [7.667, 4.733, 10.486], [5.236, 5.703, 11.753], [0.643, 8.482, 5.376], [5.111, 9.277, 5.937], [0.287, 9.986, 5.935], [4.492, 8.036, 6.82], [2.027, 2.975, 5.275], [0.948, 0.635, 8.559], [1.867, 4.512, 7.236], [0.018, 10.239, 15.038], [8.253, 9.756, 22.442], [5.778, 1.294, 17.798], [4.372, 9.749, 23.929], [6.077, 4.433, 18.234], [9.69, 0.75, 19.93], [8.2, 6.259, 16.497], [3.228, 0.976, 18.184], [2.018, 6.023, 18.657], [9.254, 5.77, 14.35], [4.541, 7.98, 19.818], [0.419, 0.995, 23.54], [9.283, 0.603, 16.745], [7.138, 1.007, 22.159], [7.913, 8.156, 18.412], [2.97, 7.996, 18.483], [5.67, 1.002, 23.553], [7.133, 6.248, 18.425], [3.01, 6.24, 22.448], [3.243, 9.837, 20.296], [1.564, 9.742, 23.967], [0.735, 4.094, 16.654], [4.373, 6.244, 23.93], [8.405, 6.284, 20.23], [1.565, 6.24, 23.967], [3.316, 4.484, 18.268], [6.818, 6.256, 23.981], [1.568, 2.741, 23.966], [3.204, 6.192, 20.31], [4.423, 4.5, 21.965], [0.421, 7.993, 23.544], [4.419, 0.997, 21.968], [0.42, 4.492, 23.543], [2.02, 2.761, 18.092], [4.826, 9.615, 16.365], [4.376, 2.752, 23.922], [8.6, 4.518, 18.22], [7.286, 2.746, 18.473], [9.506, 8.219, 19.731], [1.032, 4.186, 19.285], [4.602, 1.04, 19.754], [3.184, 2.924, 16.256], [9.736, 4.68, 19.864], [9.666, 1.007, 21.956], [3.332, 2.724, 20.185], [9.67, 8.001, 21.96], [4.423, 7.992, 21.97], [9.623, 9.756, 23.914], [5.669, 4.502, 23.555], [8.256, 6.256, 22.448], [8.487, 2.506, 16.618], [7.141, 8.004, 22.163], [6.819, 2.753, 23.975], [6.815, 9.753, 23.972], [8.404, 9.748, 20.449], [4.689, 4.402, 19.797], [5.719, 6.292, 19.963], [1.892, 0.992, 22.152], [9.624, 6.25, 23.921], [8.743, 2.787, 20.178], [8.254, 2.756, 22.444], [3.009, 9.743, 22.45], [0.541, 9.536, 20.288], [3.705, 7.842, 16.379], [8.23, 0.875, 18.5], [9.667, 4.504, 21.959], [1.896, 7.991, 22.158], [7.14, 4.509, 22.164], [1.892, 4.492, 22.153], [10.14, 9.76, 18.117], [9.626, 2.752, 23.916], [5.672, 8.0, 23.557], [3.008, 2.744, 22.445], [6.62, 6.885, 14.514], [4.391, 1.205, 16.015], [9.264, 4.285, 15.976], [2.028, 9.323, 16.619], [5.909, 2.648, 20.036], [9.462, 3.278, 14.187], [0.912, 1.455, 19.246], [3.322, 7.838, 14.339], [1.488, 4.668, 13.92], [4.826, 5.253, 13.296], [6.513, 9.59, 17.633], [5.605, 8.972, 12.981], [5.645, 9.701, 19.546], [0.935, 1.236, 16.722], [7.069, 2.616, 13.413], [10.236, 4.526, 12.829], [2.146, 6.433, 16.654], [2.494, 4.711, 15.552], [5.823, 7.179, 11.713], [5.48, 7.594, 17.75], [7.751, 10.104, 16.166], [1.773, 9.98, 18.713]]}, "structure_after_r2SCAN": {"cell_angstrom": [10.5, 10.5, 29.0], "elements": "Si O O O O Si O Si O O O O O O O O Si O O O O Si Si O Si Si Si Si O O O O O O O O O Si O O O Si Si O O O Si O Si Si Si Si O O Si O O O O O O O Si Si O O Si Si O Si O O Hf O O O Hf O O Hf O Hf Hf Hf O O O Hf Hf Hf O O O O O O O O O O O Hf O Hf Hf O O O Hf Hf O Hf O Hf O O O O O Hf Hf O O O O O Hf O O O O Hf Hf O Hf O O O O O O O Hf Hf O Zr Zr O O O O O O O Zr Pb O O Pb Zr O Zr O O O Zr", "tags": "1111100110011010000000000111011101111111110010011001101101101011000000012121111111212112121212121221222211211111112122222122211122122111222212221111111111111111111111", "positions_angstrom": [[0.972, 0.031, 15.666], [3.834, 5.61, 10.728], [8.723, 1.168, 11.06], [2.182, 0.481, 14.77], [3.94, 10.264, 10.284], [8.188, 0.898, 6.668], [1.486, 5.811, 5.019], [2.541, 9.471, 10.616], [0.507, 7.989, 13.877], [5.612, 6.841, 7.016], [10.018, 4.666, 8.278], [8.203, 3.32, 9.806], [8.389, 8.172, 14.406], [2.063, 1.444, 7.639], [8.672, 9.166, 10.246], [3.98, 1.221, 5.69], [5.26, 0.381, 6.261], [0.76, 6.857, 7.334], [5.217, 0.581, 7.862], [10.128, 4.132, 5.772], [8.543, 2.496, 6.995], [6.962, 6.324, 7.814], [1.515, 7.2, 5.928], [6.756, 0.891, 5.856], [4.861, 9.972, 8.97], [2.469, 6.458, 10.632], [9.468, 2.367, 10.285], [5.293, 5.398, 14.678], [9.312, 0.175, 5.694], [1.876, 6.668, 12.137], [8.629, 5.288, 11.473], [2.561, 7.961, 10.047], [3.102, 7.544, 6.142], [9.662, 9.664, 12.5], [-0.491, 6.499, 19.136], [2.307, 9.274, 12.218], [6.25, 9.446, 9.567], [1.953, 7.952, 13.138], [1.436, 10.391, 9.901], [10.351, 1.734, 9.058], [6.843, 5.56, 9.236], [7.812, 6.758, 14.941], [1.259, 4.335, 5.732], [4.125, 8.691, 8.277], [1.475, 5.653, 9.656], [7.865, 5.227, 6.949], [2.407, 1.551, 6.009], [7.101, 10.16, 12.346], [9.712, 8.926, 13.897], [0.943, 5.465, 8.155], [9.067, 4.085, 7.027], [7.718, 9.154, 8.956], [3.994, 5.672, 15.64], [0.387, 9.993, 7.558], [8.464, 10.157, 11.522], [6.377, 4.256, 15.071], [1.448, 0.438, 5.313], [5.035, 1.583, 14.598], [6.173, 4.404, 11.31], [7.754, 7.709, 8.247], [-0.129, 3.138, 11.373], [8.077, 10.421, 8.013], [7.55, 4.694, 10.433], [5.135, 5.627, 11.718], [0.643, 8.482, 5.376], [5.111, 9.277, 5.937], [0.287, 9.986, 5.935], [4.492, 8.036, 6.82], [2.027, 2.975, 5.275], [0.948, 0.635, 8.559], [1.867, 4.512, 7.236], [-0.522, 10.112, 15.02], [7.526, 9.658, 22.339], [5.134, 1.221, 17.71], [3.645, 9.651, 23.826], [5.422, 4.343, 18.158], [9.003, 0.647, 19.834], [7.806, 6.238, 16.485], [2.576, 0.866, 18.122], [1.333, 5.946, 18.55], [8.815, 5.644, 14.328], [3.87, 7.889, 19.742], [-0.309, 0.896, 23.436], [8.662, 0.465, 16.64], [6.41, 0.909, 22.056], [7.245, 8.06, 18.344], [2.311, 7.909, 18.434], [4.942, 0.904, 23.45], [6.484, 6.151, 18.334], [2.283, 6.142, 22.345], [2.551, 9.746, 20.22], [0.836, 9.644, 23.864], [0.172, 4.037, 16.616], [3.645, 6.145, 23.827], [7.709, 6.169, 20.132], [0.837, 6.141, 23.864], [2.657, 4.43, 18.15], [6.09, 6.157, 23.878], [0.84, 2.642, 23.863], [2.507, 6.09, 20.212], [3.695, 4.401, 21.862], [-0.307, 7.894, 23.441], [3.691, 0.899, 21.864], [-0.308, 4.394, 23.44], [1.366, 2.664, 18.051], [4.244, 9.572, 16.34], [3.648, 2.653, 23.819], [7.939, 4.397, 18.117], [6.62, 2.639, 18.366], [8.842, 8.122, 19.642], [0.368, 4.105, 19.23], [3.928, 0.944, 19.672], [2.601, 2.789, 16.249], [9.058, 4.58, 19.761], [8.938, 0.908, 21.852], [2.632, 2.644, 20.066], [8.942, 7.902, 21.857], [3.695, 7.893, 21.867], [8.895, 9.657, 23.81], [4.942, 4.404, 23.452], [7.528, 6.157, 22.345], [7.9, 2.364, 16.545], [6.413, 7.905, 22.06], [6.091, 2.655, 23.872], [6.088, 9.655, 23.869], [7.71, 9.646, 20.347], [4.008, 4.322, 19.696], [5.043, 6.201, 19.871], [1.164, 0.894, 22.048], [8.896, 6.152, 23.818], [8.04, 2.678, 20.067], [7.526, 2.658, 22.341], [2.281, 9.645, 22.347], [-0.15, 9.454, 20.216], [3.161, 7.788, 16.345], [7.55, 0.732, 18.38], [8.94, 4.406, 21.856], [1.168, 7.892, 22.055], [6.413, 4.41, 22.061], [1.164, 4.393, 22.05], [9.488, 9.643, 18.036], [8.898, 2.654, 23.812], [4.944, 7.901, 23.454], [2.281, 2.645, 22.342], [6.207, 6.804, 14.563], [3.807, 1.123, 15.921], [8.667, 4.173, 15.925], [1.456, 9.255, 16.572], [5.219, 2.56, 19.94], [9.009, 3.149, 14.147], [0.224, 1.357, 19.168], [3.017, 7.843, 14.332], [1.135, 4.619, 13.878], [4.655, 5.107, 13.209], [5.916, 9.531, 17.579], [5.456, 8.873, 13.001], [4.958, 9.62, 19.466], [0.322, 1.145, 16.676], [6.592, 2.503, 13.362], [9.902, 4.386, 12.851], [1.618, 6.379, 16.56], [2.021, 4.613, 15.576], [5.764, 7.087, 11.746], [4.845, 7.503, 17.674], [7.145, 9.943, 16.055], [1.116, 9.894, 18.639]]}, "run_times": ["melt and quench of 2 cells with the learned potential PET-MAD, 64 runs (166 atoms): 2,293 to 5,320 s each on 4 vCPUs (AMD EPYC, Intel Xeon).", "r²SCAN relaxation, 128 runs (166 atoms): 128 to 1,080 s each on 16 vCPUs (AMD EPYC, Intel Xeon).", "HSE06 single point, 4 runs (166 atoms): 468 to 737 s each on 16 vCPUs (AMD EPYC, Intel Xeon)."]}